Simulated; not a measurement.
{"formula": "PtO2", "space_group": "R-3m", "property": "relaxed structure and formation energy", "method": {"name": "r²SCAN+rVV10", "program": "our DFT code", "known_error": "On layered crystals in our tests, it missed measured formation enthalpies by 0.08 eV per atom and volumes by 1.9% on average. Its competing phases and elements may have used any of our builds. Put on one zero, their energies agreed within 0.13 meV per atom in nine of ten, but about one magnetic run in fifty ended in another state."}, "notes": ["The values with spin–orbit coupling rest on a further run, with no atom moved. All the others leave it out. In our tests on six compounds, our DFT code and VASP differed by 0.01 eV per atom on average in the coupling's effect on the formation energy.", "The hull is built from a list of measured and predicted phases of these elements, in the same method. Most of those were relaxed by a learned potential and then loosely by DFT, which in a few left the potential's cell as it was.", "In our tests the cohesive energies of 22 transition metals missed by 0.4 eV per atom on average, and a compound carries its elements' errors in proportion.", "The formation energy is relative to fcc Pt and O₂ molecules.", "In our tests on compounds of Rh, Ir, Pd, Pt or Au with oxygen or a halogen, the gap in r²SCAN+rVV10 was typically 30 to 50% narrower than HSE06's, which may itself be too wide."], "values": {"formation_energy_eV_per_atom": -0.594, "energy_above_hull_meV_per_atom": 78, "cohesive_energy_eV_per_atom": 4.53, "band_gap_eV": 1.59, "gap_is_direct": false, "least_direct_gap_eV": 2.28, "density_g_per_cm3": 10.65, "volume_Å3_per_atom": 11.81, "magnetic_order": "none", "formation_energy_with_spin_orbit_eV_per_atom": -0.621, "band_gap_with_spin_orbit_eV": 1.63, "least_direct_gap_with_spin_orbit_eV": 2.26, "dimensions_of_bonding": 2, "is_polar": false, "nearest_neighbours_Å": {"Pt–O": 2.03}, "neighbours": {"Pt": "6 O at 2.03 Å [PtO₆ octahedron, angles 80 to 100°]", "O": "3 Pt at 2.03 Å"}, "shortest_distances_of_other_pairs_Å": {"Pt–Pt": 3.12}, "lowest_mixture_of_other_formulas": [{"formula": "Pt3O4", "space_group": "Pm-3n", "share_of_atoms": 0.778, "formation_energy_eV_per_atom": -0.594, "structure_is_from": "the Materials Project"}, {"formula": "O2", "space_group": "C2/m", "share_of_atoms": 0.222, "formation_energy_eV_per_atom": -0.068, "structure_is_from": "the Materials Project"}], "energy_above_that_mixture_meV_per_atom": -117}, "measured": ["Measured on PtO2 (P-3m1): band gap 1.8 eV (nanostructure, quoted from Jin et al.).", "Measured on PtO2 (P-3m1): band gap 1.3 eV (film, optical).", "Measured on PtO2 (P-3m1): density 10.2 g/cm³.", "Measured on PtO2 (phase not stated): density 10200 kg/m³ (298 K).", "Measured on PtO2 (phase not stated): formation enthalpy -134 kJ/mol (298 K).", "Measured on PtO2 (phase not stated): formation enthalpy -133.3 kJ/mol, or -0.4605 eV/atom.", "Measured on PtO2 (phase not stated): formation enthalpy -133.3 kJ/mol."], "structure": {"cell": {"a": 3.116, "c": 12.64}, "sites": [["Pt", "3a", 0, 0, 0], ["O", "6c", 0, 0, 0.2592]], "relaxed_in": "r²SCAN+rVV10", "before_relaxation": {"source": "a calculated one from the Alexandria database", "space_group": "P-1", "cell": {"a": 3.162, "b": 3.164, "c": 5.11, "alpha": 74.3, "beta": 72.87, "gamma": 60.02}, "sites": [["Pt", "1a", 0, 0, 0], ["O", "2i", 0.266, 0.2813, 0.1964]]}}, "notes_on_the_results": {"notes": ["DFT reaches this structure both by itself and after a learned potential has taken the relaxation's first steps. No distortion of lower symmetry was looked for, except any that an order of spins or orbitals brings, so the crystal may be unstable against one.", "The crystal's relaxation began in space group P-1 with 3 atoms in the primitive cell, and ended within 0.03 Å of the higher symmetry of space group R-3m.", "Through its 6 O, Pt shares edges with 6 Pt.", "The strongest bonds, judged by their lengths, form layers, and the shortest contact between those is O–O at 2.95 Å.", "The crystal lies 78 meV per atom above another structure of this formula, a measured one (COD 1530633) in space group Pnnm. That structure has a formation energy of −0.671 eV per atom and 10.6 Å³ per atom, and is listed with 6 atoms in its primitive cell. On its own mesh of k-points, that structure's gap is 0.9 eV in r²SCAN+rVV10 (a full calculation, which looks between those k-points, may find it up to 1 eV narrower, or closed).", "No moments survive from a start with parallel spins.", "The band gap is indirect, from a point near k = (0.08, 0.03, 0.02) to a point near k = (0.33, 0, 1). The least direct gap lies at a point near k = (0.26, 0, 0.83). Here k is in the reciprocal axes of the conventional cell."]}, "run_times": {"relaxation_and_ground_state": ["The learned potential PET-MAD, first guess at the structure, which DFT may not use (3 atoms): 9 s on 4 vCPUs (AMD EPYC).", "Our DFT code, r²SCAN+rVV10 single point, 3 runs (3 atoms): from 5 s (192 k-points) to 9 s (256 k-points, spin-polarised) on 4 vCPUs (Intel Xeon), summing to 20 s.", "Our DFT code, r²SCAN+rVV10 relaxation, 3 runs (3 atoms): from 7 s (168 k-points, 8 steps) to 18 s (210 k-points, 6 steps) on 4 vCPUs (Intel Xeon), summing to 37 s.", "Our DFT code, r²SCAN+rVV10 relaxation (3 atoms, 1,152 k-points, 2 steps): 6 s on 16 vCPUs (AMD EPYC).", "Our DFT code, r²SCAN+rVV10 single point with band energies, 3 runs (3 atoms, 256 k-points): from 7 s (bands at 67 k-points) to 8 s (bands at 449 k-points) on 4 vCPUs (Intel Xeon), summing to 22 s.", "Our DFT code, r²SCAN+rVV10+SOC single point with band energies (3 atoms, 192 k-points, bands at 14 k-points): 10 s on 4 vCPUs (Intel Xeon).", "Together these used 8.1 vCPU-minutes."]}}